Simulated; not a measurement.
{"formula": "ZnSnN2", "space_group": "I-42d", "property": "point defect", "of": {"defect": "N vacancy"}, "method": {"name": "r²SCAN supercell at one k-point, searched from several starting structures in PBEsol, corrected for its size, and set against HSE06's band edges", "program": "VASP 6.6.1, with our DFT code for the band edges and the permittivity, and pydefect 0.10.1 for the correction", "known_error": "Seven anion vacancies' levels were 0.6 eV from measured ones on average; formation energies were 0.5 eV off for Schottky and Frenkel pairs, nearly all in halides, and a like calculation of neutral oxygen vacancies was 0.8 eV off."}, "caution": "Some of these results are doubtful; see the notes after them.", "values": {"host_band_gap_eV": 1.17, "stable_charges": [1, 0], "transition_levels": [{"charges": "+1/0", "above_valence_band_eV": 1.17, "below_conduction_band_eV": 0.01, "kind": "shallow donor"}], "formation_energy_with_fermi_level_at_valence_band_top_eV": {"+1": -0.34, "0": 0.83}, "formation_energy_with_fermi_level_in_mid_gap_eV": 0.25, "growth_for_these_energies": {"chemical_potentials_from_elements_at_0_K_eV": {"N": -0.16}, "in_equilibrium_with": ["elemental Sn", "elemental Zn"]}}, "structure": {"cell": {"a": 4.745, "c": 9.575}, "sites": [["Zn", "4a", 0, 0, 0], ["Sn", "4b", 0, 0, 0.5], ["N", "8d", 0.2468, 0.25, 0.125]], "relaxed_in": "r²SCAN", "starting_structure": "a calculated one from the Open Quantum Materials Database"}, "ground_state": {"method": "r²SCAN", "program": "our DFT code", "energy_above_hull_meV_per_atom": 8, "magnetic_order": "none"}, "notes_on_the_results": {"notes": ["Charges from +3 to −1 were calculated, in a supercell of 64 atoms whose images lie 9.5 Å apart. There, at one mean-value k-point, away from Γ, VASP relaxed eleven defect structures with PBEsol, and then, with r²SCAN, the best at each charge that the defect held. A relaxation stops, often at its first step in the second functional, once it is predicted to gain under 4 meV more in the first or 8 meV in the second, and that gain is counted. One that runs out of steps may have up to 50 meV left. The size correction (after Kumagai and Oba) uses a static permittivity of 12.5 to 12.8 by axis, from our DFT code's perturbation theory with r²SCAN. That functional gives this crystal a direct gap of only 0.39 eV, so the permittivity is a rough one, from a coarse k-mesh that avoids the points of high symmetry.", "Aligned by the mean electrostatic potential, HSE06's valence-band top lies 0.58 eV below r²SCAN's, and its conduction-band bottom 0.19 eV above r²SCAN's, whose gap is 0.41 eV with the supercell's settings. These values leave out spin–orbit coupling, which hardly changes the ground state's gap. Unless it is said below, a deep level stays put while those edges move, so its depth changes by that edge's shift.", "The level (+1/0) is shallow: no deeper state of its electron was found by a search that began in PBEsol, and a hydrogen-like model with a calculated band mass of 0.087 free-electron masses binds it by under 0.01 eV.", "At a charge of +1, its 2 nearest Zn (at first 2.05 Å away) move about 0.3 Å outwards, and its 2 nearest Sn (at first 2.07 Å away) move about 0.15 Å inwards.", "By these energies the crystal can't form from N₂ at 1000 K and 1 bar (−1.03 eV for N), so the growth that needs the least of that gas is taken, whether or not it is the best.", "With the Fermi level at the valence-band top, the formation energy is 3.89 eV at a charge of −1. By these runs that charge is never stable, and in a larger cell the defect may not keep it.", "With the Fermi level less than 0.34 eV above the valence-band top its energy is below zero, so it would form until it had pushed the Fermi level back.", "The remaining notes are on the crystal's structure and ground state.", "The crystal lies 8 meV per atom above another structure of this formula, one from the Materials Project in space group Pna2_1.", "In r²SCAN, a gap as narrow as this crystal's is often half the real one, or less."]}, "run_times": {"this_property": ["Our DFT code, r²SCAN single point (8 atoms, 75 k-points): 5 s on 4 vCPUs (AMD EPYC).", "Our DFT code, HSE06 single point (8 atoms, 147 k-points): 7.5 min on 16 vCPUs (AMD EPYC).", "Our DFT code, r²SCAN single point with band energies (8 atoms, 6×6×6 k-mesh, bands at 4 k-points): 9 s on 4 vCPUs (AMD EPYC).", "Our DFT code, r²SCAN DFPT permittivity and Born charges with their ground state (8 atoms, 75 k-points): 3.1 min on 4 vCPUs (AMD EPYC).", "Our DFT code, r²SCAN DFPT Γ-point phonons with their ground state (8 atoms, 75 k-points): 10 min on 4 vCPUs (AMD EPYC).", "pydefect, finite-size charge corrections, 11 runs: 2 to 3 s each on 4 vCPUs, summing to 26 s.", "Its runs, timed or not, include those on the perfect crystal, and any on an element, but not those behind its hull of competing phases."]}}